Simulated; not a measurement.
{"formula": "LaAu3Sb2", "space_group": "P-1", "property": "orbital make-up of the electronic states", "method": {"name": "r²SCAN, with Löwdin's projections of the states", "program": "our DFT code", "known_error": "In our tests on 61 crystals, our DFT code and VASP agreed within 0.05 eV on a centre and 1 point on a share nine times in ten, but another choice of orbitals often changes a share by 10 to 60% of itself, and typically moves a centre by 0.1 eV, or by 0.3 for an early metal's d and 0.7 for a metal's p."}, "notes": ["Our DFT code projects the states on free atoms' orbitals, made orthogonal by Löwdin's method, and our own script averages over energy, so counts and shares are approximate.", "A shell's centre is the mean energy of the middle 80% of its filled states, over all its element's atoms, and its marks are the means around their 10% and 90% points. Its count includes its share of the bonds, so a formally empty shell has one too.", "Energies are from the Fermi level, and states are counted down to −12 eV, or −17 for La 5d, Sb 5s and Sb 5p. A shell may have gaps between its marks, so its centre is a mean and needn't be a level. Weight in a distant band can pull a mark far out, and the centre too.", "Densities of states are of both spins, and are converged to about 5%, except beside narrow peaks and in dips. Those at the Fermi level are averaged over about 0.1 eV, so beside a steep edge they take in its tail.", "The rest of the states lies in shells that aren't named, such as most elements' outer s, or in no orbital, as between the atoms. Most metals' empty p shells aren't projected on, so their neighbours' counts and shares take in part of that weight.", "The d shell of La is wide enough to take in part of the neighbours' states, so its weight in the filled states and at the Fermi level can be too high.", "The f shell of La is empty in the free atom, so its count is mixed in from other states, and its weight in the filled states and at the Fermi level depends much on the projection.", "These states are calculated without spin–orbit coupling, which would split Au 5d and Sb 5p."], "caution": "The crystal's structure or ground state is in some doubt; see the notes after the results.", "values": {"filled_shells": {"La 5d": {"electrons_per_atom": 2.1, "centre_eV": -3.33, "lower_mark_eV": null, "upper_mark_eV": -0.7}, "La 4f": {"electrons_per_atom": 0.2, "centre_eV": -2.18, "lower_mark_eV": -5.6, "upper_mark_eV": -0.3}, "Au 5d": {"electrons_per_atom": 9.7, "centre_eV": -4.97, "lower_mark_eV": -6.2, "upper_mark_eV": -3.4}, "Sb 5s": {"electrons_per_atom": 1.7, "centre_eV": -9.8, "lower_mark_eV": -11.1, "upper_mark_eV": -3.4}, "Sb 5p": {"electrons_per_atom": 3.6, "centre_eV": -3.57, "lower_mark_eV": -6.6, "upper_mark_eV": -0.9}}, "states_at_the_fermi_level_per_eV_per_atom": 0.15, "mean_states_per_eV_per_atom_in_ranges_from_the_fermi_level": {"−1.5 to 0 eV": 0.37, "−0.3 to 0 eV": 0.17, "0 to 0.3 eV": 0.32, "0 to 1.5 eV": 0.6}, "shares_at_the_fermi_level_percent": {"Sb 5p": 31, "La 5d": 23, "Au 5d": 10, "La 4f": 6, "Sb 5s": 6, "the rest": 25}, "states_at_the_fermi_level_per_eV_per_atom_of_its_element": {"La 5d": 0.2, "La 4f": 0.054, "Au 5d": 0.03, "Sb 5s": 0.027, "Sb 5p": 0.14}}, "structure": {"cell": {"a": 5.074, "b": 7.016, "c": 8.863, "alpha": 68.95, "beta": 76.62, "gamma": 91.4}, "sites": [["La", "2i", 0.1561, 0.1693, 0.2276], ["Au", "2i", 0.1054, 0.319, 0.5685], ["Au", "2i", 0.3095, 0.1012, 0.8505], ["Au", "2i", 0.3155, 0.526, 0.8281], ["Sb", "2i", 0.2271, 0.7054, 0.079], ["Sb", "2i", 0.3767, 0.7842, 0.4924]], "relaxed_in": "r²SCAN", "starting_structure": "a calculated one from the Alexandria database"}, "ground_state": {"method": "r²SCAN", "program": "our DFT code", "energy_above_hull_meV_per_atom": 84, "magnetic_order": "none"}, "notes_on_the_results": {"notes": ["Part of La 5d lies far down, among the s bands, which pull its lower mark down to −8.2 eV, so that isn't given as a value.", "Within 1.5 eV of the Fermi level the density of states, per eV and atom and averaged over about 0.1 eV, is highest (1.66) at the upper end of that range. Within 1.5 eV of the Fermi level it is lowest (0.12) at −0.05 eV.", "The remaining notes are on the crystal's structure and ground state.", "The crystal's relaxation moved far from the starting structure."]}, "run_times": {"this_property": ["Our DFT code, r²SCAN single point with density of states (12 atoms, 210 k-points, 1,260-point k-mesh for the density of states): 82 s on 16 vCPUs (AMD EPYC)."]}}